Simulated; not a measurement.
{"formula": "NiPt2Au", "space_group": "P4/mmm", "property": "relaxed structure and formation energy", "method": {"name": "r²SCAN", "program": "dft", "known_error": "On magnetic metals in our tests, it missed measured formation enthalpies by 0.08 eV per atom and volumes by 2% on average. Its competing phases and elements may have used any of our builds. Put on one zero, their energies agreed within 0.13 meV per atom in nine of ten, but about one magnetic run in fifty ended in another state."}, "notes": ["A learned potential took the relaxation's first steps, and DFT finished it. No distortion of lower symmetry was looked for, except any that an order of spins or orbitals brings, so the crystal may be unstable against one.", "The values with spin–orbit coupling rest on a further run, with no atom moved and the spins started along c. All the others leave it out.", "The hull is built from a list of measured and predicted phases of these elements, in the same method. Most of those were relaxed by a learned potential and then loosely by DFT, which in a few left the potential's cell as it was.", "In our tests the cohesive energies of 22 transition metals missed by 0.4 eV per atom on average, and a compound carries its elements' errors in proportion.", "The states at the Fermi level are averaged over about 0.1 eV.", "The formation energy is relative to ferromagnetic fcc Ni, fcc Pt and fcc Au.", "Our list of phases has no other structure of this formula, so none was compared.", "r²SCAN can give a metal moments that are too large, or that the real one lacks, and can choose the wrong order."], "structure": {"cell": {"a": 2.786, "c": 7.608}, "sites": [["Ni", "1a", 0, 0, 0], ["Pt", "2h", 0.5, 0.5, 0.2196], ["Au", "1b", 0, 0, 0.5]], "relaxed_in": "r²SCAN", "before_relaxation": {"source": "a calculated one from the Alexandria database", "space_group": "P4/mmm", "cell": {"a": 2.788, "c": 7.814}, "sites": [["Ni", "1a", 0, 0, 0], ["Pt", "2h", 0.5, 0.5, 0.2207], ["Au", "1b", 0, 0, 0.5]]}}, "values": {"formation_energy_eV_per_atom": -0.054, "energy_above_hull_meV_per_atom": 39, "cohesive_energy_eV_per_atom": 4.91, "band_gap_eV": 0.0, "states_at_fermi_level_per_eV_per_atom": 0.61, "unenhanced_sommerfeld_coefficient_mJ_per_K2_per_mol_of_atoms": 1.45, "density_g_per_cm3": 18.16, "volume_Å3_per_atom": 14.76, "magnetic_order": "ferromagnetic", "kind_of_order_is_decided_in_this_method": true, "net_moment_μB_per_formula_unit": 1.67, "formation_energy_with_spin_orbit_eV_per_atom": -0.045, "band_gap_with_spin_orbit_eV": 0.0, "states_at_fermi_level_with_spin_orbit_per_eV_per_atom": 0.68, "dimensions_of_bonding": 3, "is_polar": false, "nearest_neighbours_Å": {"Ni–Pt": 2.58, "Au–Au": 2.79}, "neighbours": {"Ni": "8 Pt at 2.58 Å and 4 Ni at 2.79 Å [cuboctahedron]", "Pt": "4 Ni at 2.58 Å, 4 Pt at 2.79 Å and 4 Au at 2.90 Å [cuboctahedron]", "Au": "4 Au at 2.79 Å and 8 Pt at 2.90 Å [cuboctahedron]"}, "shortest_distances_of_other_pairs_Å": {"Ni–Au": 3.8}, "lowest_mixture_of_other_formulas": [{"formula": "NiPt2", "space_group": "I4/mmm", "share_of_atoms": 0.75, "formation_energy_eV_per_atom": -0.125, "structure_is_from": "Alexandria"}, {"formula": "Au", "share_of_atoms": 0.25}], "energy_above_that_mixture_meV_per_atom": 39}, "run_times": {"relaxation_and_ground_state": ["The learned potential PET-OMat, first guess at the structure, which DFT may not use (4 atoms): 8 s on 4 vCPUs (AMD EPYC).", "r²SCAN single point, 13 runs: from 7 s (4 atoms, 144 k-points, spin-polarised) to 31 s (8 atoms, 300 k-points, spin-polarised, light settings) on 4 vCPUs (Intel Xeon), summing to 3.4 min.", "r²SCAN single point, 4 runs (spin-polarised): from 17 s (16 atoms, 256 k-points, light settings) to 27 s (8 atoms, 1,734 k-points) on 16 vCPUs, summing to 92 s.", "r²SCAN relaxation (4 atoms, 600 k-points, spin-polarised, 4 steps): 20 s on 4 vCPUs (Intel Xeon).", "r²SCAN relaxation (4 atoms, 3,468 k-points, spin-polarised, 5 steps): 19 s on 16 vCPUs (Intel Xeon).", "r²SCAN single point with band energies (4 atoms, 3,468 k-points, bands at 333 k-points, spin-polarised): 22 s on 16 vCPUs (Intel Xeon).", "r²SCAN single point with density of states (4 atoms, 2,250 k-points, spin-polarised): 36 s on 4 vCPUs (Intel Xeon).", "r²SCAN+SOC single point with density of states (4 atoms, 2,250 k-points): 31 s on 16 vCPUs (Intel Xeon).", "Together these used 61 vCPU-minutes."]}}